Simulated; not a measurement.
{"formula": "Cu2ZnGeS4", "space_group": "I-42m", "property": "doping limits", "method": {"name": "r²SCAN supercells of the charged native defects, at one k-point, corrected for their size, and set against HSE06's band edges", "program": "VASP 6.6.1, with our DFT code for the band edges and the permittivity, and pydefect 0.10.1 for the correction", "known_error": "Where two crystals' limits differed by 0.75 eV or more, the one with the lower value had reached the higher measured carrier density in 26 of 26 p-type pairs, mostly against three oxides, and 36 of 47 n-type ones, and in wide gaps the limits can be too hopeful by 0.7 eV or more."}, "notes": ["The limits are from vacancies of Cu, Zn, Ge and S; interstitial Cu, Zn, Ge and S; the antisites S on Cu, S on Zn, S on Ge, Cu on S, Zn on S, Zn on Cu, Ge on Cu, Ge on Zn, Cu on Zn, Cu on Ge, Zn on Ge and Ge on S. Net charges are in brackets, with any spin. With its electrons paired, each is taken at its usual charges, or, if it has none, at growing charges of both signs, up to one that is too great for it, and beyond 4 only as far as its ions' full charges lead. Unpaired electrons are tried where one of those states has a level for them. A listed state needn't be the defect's stable one anywhere in the gap, and at a high charge may include carriers that the host traps beside it. The supercell has 48 atoms, and its images lie 9.9 Å apart. There, at one mean-value k-point, away from Γ, VASP relaxed 72 defect structures with PBEsol, and then, with r²SCAN, each defect's best at each charge that it held. A relaxation stops, often at its first step in the second functional, once it is predicted to gain under 4 meV more in the first or 8 meV in the second, and that gain is counted. One that runs out of steps may have up to 50 meV left. The size correction (after Kumagai and Oba) uses a static permittivity of 10.0 to 10.7 by axis.", "A limit is the Fermi level at which the first of these native defects costs nothing, and says nothing of whether a dopant dissolves or is shallow.", "The remaining notes are on the crystal's structure and ground state.", "r²SCAN puts Cu's and Ag's filled d levels too high, so such a compound's gap is typically 0.6 to 1.1 eV too narrow, and can close."], "caution": "Some of these results are doubtful; see the notes after them.", "structure": {"cell": {"a": 5.28, "c": 10.626}, "sites": [["Cu", "4d", 0, 0.5, 0.25], ["Zn", "2a", 0, 0, 0], ["Ge", "2b", 0, 0, 0.5], ["S", "8i", 0.2422, 0.2422, 0.373]], "relaxed_in": "r²SCAN", "starting_structure": "a calculated one from the Materials Project"}, "values": {"host_band_gap_eV": 1.64, "p_type_limit_above_valence_band_eV": 0.2, "n_type_limit_below_conduction_band_eV": 0.79, "growth_for_these_limits": "the best for each doping"}, "ground_state": {"method": "r²SCAN", "program": "our DFT code", "energy_above_hull_meV_per_atom": 0, "magnetic_order": "none"}, "notes_on_the_results": {"notes": ["Aligned by the mean electrostatic potential, HSE06's valence-band top lies 0.67 eV below r²SCAN's, and its conduction-band bottom 0.16 eV above r²SCAN's, whose gap is 0.80 eV with the supercell's settings. The chemical potentials are bounded by the crystal's competing phases, calculated in our DFT code with r²SCAN at 0 K. Any lower form of its own formula is ignored.", "p-type limit: 0.20 eV, counted from the valence-band top into the gap. With the Fermi level there, Zn on Cu (+) costs nothing. By HSE06's edges that is too near the edge to tell whether p-type doping is hindered. This is in the growth that favours p-type doping most, with chemical potentials, counted from the elements at 0 K, of −0.39 eV for Cu, −1.41 eV for Zn, −0.11 eV for Ge and −0.55 eV for S, in equilibrium with solid GeS₂ from the Materials Project, solid ZnS from the Materials Project and solid Cu₅Ge₂S₇ (structure by analogy). The limit depends on how stable solid Cu₅Ge₂S₇ really is, for which only a predicted structure was used.", "In that growth, with the Fermi level at the valence-band top, the formation energies, in the order in which the donors would pin it, are −0.20 eV for Zn on Cu (+), 0.18 eV for Ge on Zn (2+), 1.01 eV for Ge on Cu (3+), 1.12 eV for Ge on Cu (2+, spin 1/2), 0.56 eV for Ge on Zn (+, spin 1/2), 1.99 eV for interstitial Zn (2+), 1.11 eV for interstitial Cu (+), 2.51 eV for interstitial Ge (2+), 1.33 eV for Ge on Cu (+), 3.53 eV for S on Ge (2+), 4.19 eV for Zn on S (2+), 2.26 eV for Cu on S (+), 2.87 eV for interstitial Zn (+, spin 1/2), 2.89 eV for S on Cu (+), 3.03 eV for Zn on S (+, spin 1/2) and 3.39 eV for S on Ge (+, spin 1/2). Where a defect costs more at a greater charge, by these energies it never takes that charge with the Fermi level in the gap. Zn on Cu (+) has 4 S at 2.33 Å, where Cu had 4 S at 2.28 Å.", "n-type limit: 0.79 eV, counted from the conduction-band bottom into the gap. With the Fermi level there, Cu on Zn (−) costs nothing. This is in the growth that favours n-type doping most, with chemical potentials, counted from the elements at 0 K, of −0.36 eV for Cu, −1.36 eV for Zn, 0.00 eV for Ge and −0.60 eV for S, in equilibrium with elemental Ge, solid GeS₂ from the Materials Project and solid ZnS from the Materials Project.", "In that growth, with the Fermi level at the conduction-band bottom, the formation energies, in the order in which the acceptors would pin it, are −0.79 eV for Cu on Zn (−), −0.64 eV for the Cu vacancy (−), −0.77 eV for the Zn vacancy (2−), −0.26 eV for Zn on Ge (2−), 0.37 eV for Cu on Ge (2−, spin 1/2), 0.64 eV for Cu on Ge (3−), 0.32 eV for Zn on Ge (−, spin 1/2), 0.60 eV for the Zn vacancy (−, spin 1/2), 2.41 eV for the Ge vacancy (4−), 1.97 eV for the Ge vacancy (3−, spin 1/2), 2.46 eV for the S vacancy (3−, spin 1/2), 1.91 eV for the S vacancy (2−), 2.98 eV for Cu on S (3−), 2.03 eV for Ge on S (2−), 4.74 eV for Zn on S (4−), 2.63 eV for Cu on S (2−, spin 1/2), 1.57 eV for Ge on S (−, spin 1/2), 3.21 eV for Zn on S (2−), 3.55 eV for interstitial S (2−), 1.85 eV for the S vacancy (−, spin 1/2), 2.94 eV for Cu on S (−), 3.32 eV for interstitial S (−, spin 1/2) and 3.56 eV for Zn on S (−, spin 1/2). Where a defect costs more at a greater charge, by these energies it never takes that charge with the Fermi level in the gap. Cu on Zn (−) has 4 S at 2.30 Å, where Zn had 4 S at 2.35 Å.", "The S vacancy (2+), the S vacancy (+), interstitial Ge (4+), interstitial Ge (3+), S on Cu (3+), S on Cu (2+), S on Zn (4+), S on Zn (2+), S on Zn (3+), S on Zn (+), Cu on S (3+), Cu on S (2+), Zn on S (4+) and Zn on S (3+) are left out, since each doesn't hold that charge here, and takes electrons from the valence band or from distant atoms. Zn on S (3−) is left out, since it doesn't hold that charge here, and gives electrons to the conduction band or to distant atoms. Whether a defect holds a charge was tested only in PBEsol or r²SCAN, so a state that is left out might be held with the Fermi level between r²SCAN's band edge and HSE06's. The p-type limit lies beyond r²SCAN's own band edge, so such a state could pin the Fermi level sooner. A hole or an electron in a wide orbital that is made of a band's own states is taken to move with that band's edge from r²SCAN to HSE06. The formation energies above include that change, which is 1.35 eV for Zn on S (2+) and 0.67 eV for the Zn vacancy (−, spin 1/2).", "Another form of this crystal is 5 meV per atom lower, so this one may be unstable to a distortion that this supercell can't hold."]}, "run_times": {"this_property": ["Our DFT code, r²SCAN single point (8 atoms, 75 k-points): 4 s on 4 vCPUs (AMD EPYC).", "Our DFT code, HSE06 single point with band energies (8 atoms, 5×5×5 k-mesh, bands at 1 k-point): 28 s on 16 vCPUs (AMD EPYC).", "Our DFT code, r²SCAN single point with band energies (8 atoms, 147 k-points, bands at 4 k-points): 6 s on 4 vCPUs (AMD EPYC).", "Our DFT code, r²SCAN DFPT Γ-point phonons, permittivity and Born charges with their ground state (8 atoms, 245 k-points, 2,400-point non-uniform k-mesh for the field's response in a reduced basis): 9.8 min on 16 vCPUs (AMD EPYC).", "pydefect, finite-size charge corrections, 113 runs: 1 to 4 s each on 4 vCPUs, summing to 4.8 min.", "Its runs, timed or not, include those on the perfect crystal, and any on an element, but not those behind its hull of competing phases."]}}